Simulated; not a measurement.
{"formula": "AgCuCdSiTe4", "space_group": "I-4", "property": "Raman spectrum", "method": {"name": "harmonic modes at Γ, from force constants by displacements in r²SCAN+rVV10, and Born charges and Raman tensors by perturbation theory in r²SCAN, with Placzek's formula for a powder's areas at 532 nm and 300 K, off resonance", "program": "The DFT code, with our own scripts for the modes, their symmetries and their areas", "known_error": "In our tests on 40 insulators, half of 110 measured Raman lines were met within 1.4%, and nine in ten within 7%."}, "notes": ["Strongest means of largest area. Widths aren't calculated, and a narrow line may stand taller.", "Only a few kinds of bond are examined in naming a mode's motion, so it may also stretch others.", "Copper's filled 3d levels lie too high in r²SCAN, which often makes the gap far too narrow, so the electrons' response may be several times too large.", "Stability away from Γ wasn't calculated.", "The values leave out spin–orbit coupling.", "The remaining notes are on the crystal's structure and ground state.", "r²SCAN+rVV10 puts Cu's and Ag's filled d levels too high, so such a compound's gap is typically 0.6 to 1.1 eV too narrow, and can close.", "With spin–orbit coupling a gap in r²SCAN+rVV10 is usually too narrow, so it needn't be nearer the real one than the gap without."], "caution": "Some of these results are doubtful; see the notes after them.", "structure": {"cell": {"a": 6.231, "c": 12.021}, "sites": [["Ag", "2a", 0, 0, 0], ["Cu", "2b", 0, 0, 0.5], ["Cd", "2c", 0, 0.5, 0.25], ["Si", "2d", 0, 0.5, 0.75], ["Te", "8g", 0.2151, 0.2581, 0.6214]], "relaxed_in": "r²SCAN+rVV10", "starting_structure": "a calculated one from the Open Quantum Materials Database"}, "values": {"lines_allowed_by_symmetry": 15, "strongest_line_cm-1": null, "strongest_line_percent_of_area": null, "strongest_line_efficiency_1e-9_per_cm_per_sr": null, "total_efficiency_1e-9_per_cm_per_sr": null, "lines": [{"frequency_cm-1": 32, "symmetry": "E", "area_percent_of_strongest": null, "kinetic_energy_and_motion": "Te 45%, Cd 28%, Ag 22%"}, {"frequency_cm-1": 47, "symmetry": "B", "area_percent_of_strongest": null, "kinetic_energy_and_motion": "Ag 48%, Te 31%, Cu 19%"}, {"frequency_cm-1": 64, "symmetry": "B", "area_percent_of_strongest": null, "kinetic_energy_and_motion": "Cd 53%, Te 38%"}, {"frequency_cm-1": 73, "symmetry": "E", "area_percent_of_strongest": null, "kinetic_energy_and_motion": "Te 54%, Cu 20%, Ag 17%"}, {"frequency_cm-1": 125, "symmetry": "B", "area_percent_of_strongest": null, "kinetic_energy_and_motion": "Te 37%, Ag 34%, Cu 28%"}, {"frequency_cm-1": 125, "symmetry": "E", "area_percent_of_strongest": null, "kinetic_energy_and_motion": "Cd 38%, Te 30%, Ag 20%"}, {"frequency_cm-1": 127, "symmetry": "A", "area_percent_of_strongest": null, "kinetic_energy_and_motion": "Te 100%"}, {"frequency_cm-1": 132, "symmetry": "A", "area_percent_of_strongest": null, "kinetic_energy_and_motion": "Te 100%"}, {"frequency_cm-1": 143, "symmetry": "E", "area_percent_of_strongest": null, "kinetic_energy_and_motion": "Te 57%, Ag 26%, Cd 16%"}, {"frequency_cm-1": 150, "symmetry": "A", "area_percent_of_strongest": null, "kinetic_energy_and_motion": "Te 100%"}, {"frequency_cm-1": 150, "symmetry": "B", "area_percent_of_strongest": null, "kinetic_energy_and_motion": "Te 67%, Cd 32%"}, {"frequency_cm-1": 171, "symmetry": "E", "area_percent_of_strongest": null, "kinetic_energy_and_motion": "Cu 56%, Te 42%; stretches Cu–Te"}, {"frequency_cm-1": 175, "symmetry": "B", "area_percent_of_strongest": null, "kinetic_energy_and_motion": "Te 54%, Cu 42%; stretches Cu–Te"}, {"frequency_cm-1": 323, "symmetry": "E", "area_percent_of_strongest": null, "kinetic_energy_and_motion": "Si 89%; stretches Si–Te"}, {"frequency_cm-1": 350, "symmetry": "B", "area_percent_of_strongest": null, "kinetic_energy_and_motion": "Si 89%; stretches Si–Te"}], "optical_modes_by_where_symmetry_allows_them": {"Raman": "3A", "Raman and infrared": "6B + 6E"}, "mean_electronic_permittivity": 10.27}, "ground_state": {"method": "r²SCAN+rVV10", "program": "dft", "energy_above_hull_meV_per_atom": 12, "magnetic_order": "none"}, "notes_on_the_results": {"notes": ["In r²SCAN+rVV10 the least direct gap is only 0.65 eV, under our limit of 0.7 eV, below which a response of third order depends strongly on the gap, and may not be converged. So the lines' areas are unsettled, and nothing that rests on them counts as a value.", "Its lines under 50 cm⁻¹ aren't counted among the strongest, in the shares or in the efficiencies. They lie close to the laser's own line, and their areas go nearly as the inverse square of an unsure frequency. As calculated, and in percent of the strongest line above 50 cm⁻¹, those areas are under 1 at 32 and 9 at 47 cm⁻¹.", "By the unsettled areas, the line of largest area above 50 cm⁻¹, at 150 cm⁻¹ and of symmetry A, has an efficiency of 23537 × 10⁻⁹ per cm and steradian, and 61% of the area of all the transverse lines above 50 cm⁻¹. Together, they have 38449 × 10⁻⁹ per cm and steradian.", "In the vibration at 150 cm⁻¹, with the largest move of an atom taken as 0.1 Å, the first-order changes of length include +0.10 Å for Si–Te (2.54 Å long), −0.07 Å for Cu–Te (2.55 Å long) and −0.02 Å for Ag–Te (2.75 Å long).", "With a least direct gap of only 0.65 eV in r²SCAN+rVV10, the Raman strengths are rough, and in our test a gap of 1.2 eV gave ZnO the wrong strongest line. They grow fast as a gap narrows, so any error in the gap shows in them, and a laser of 2.33 eV that is near the real gap, or above it, gives other strengths, by resonance.", "Polar modes are given at their transverse frequencies, with only the Raman area that is scattered within about 15 cm⁻¹ of those. Their longitudinal and oblique waves scatter at other frequencies, up to 357 cm⁻¹, and are left out of the lines, the total and the shares."]}, "run_times": {"this_property": ["r²SCAN+rVV10 finite-difference Γ-point phonons with their ground state (8 atoms, 200 k-points): 11 min on 4 vCPUs (Intel Xeon 6975P-C).", "r²SCAN DFPT permittivity and Born charges with their ground state (8 atoms, 200 k-points, further k-points of its own for the field's response): 80 s on 16 vCPUs (AMD EPYC).", "r²SCAN DFPT Raman tensors and χ⁽²⁾ with their ground state (8 atoms, 4×4×4 k-mesh, 7×7×7 k-mesh for the density and further k-points of its own for the field's response): 22 min on 16 vCPUs (AMD EPYC).", "Together these used 6.9 vCPU-hours."]}}